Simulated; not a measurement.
{"formula": "La2OS2", "space_group": "Pnma", "property": "spin–orbit splittings at the band edges", "method": {"name": "r²SCAN with spin–orbit coupling", "program": "dft", "known_error": "In our tests on 11 semiconductors with no atom heavier than tellurium, r²SCAN's split-off energies were typically 5% under the measured ones (in Carrier and Wei, arXiv:cond-mat/0403409), while its gaps are usually too narrow, and its spin splittings have had only one test against measurement (Sakano et al., arXiv:1205.3005)."}, "notes": ["The bands, and so the gap, were made self-consistent with spin–orbit coupling, with no atom moved.", "The crystal has an inversion, which with time reversal keeps every level twofold, so no band's spins are split.", "The remaining notes are on the crystal's structure and ground state.", "The gap in r²SCAN is typically 20 to 30% too narrow, by our tests."], "caution": "The crystal's structure or ground state is in some doubt; see the notes after the results.", "values": {"r²SCAN_gap_without_the_coupling_eV": 2.54, "r²SCAN_gap_with_the_coupling_eV": 2.53, "valence_top_at": "Γ", "conduction_bottom_at": "Γ", "valence_spin_splitting_meV": 0, "valence_spin_splitting_coefficient_α_eV_Å": 0, "conduction_spin_splitting_meV": 0, "conduction_spin_splitting_coefficient_α_eV_Å": 0}, "structure": {"cell": {"a": 15.997, "b": 4.084, "c": 7.143}, "sites": [["La", "4c", 0.039, 0.25, 0.2082], ["La", "4c", 0.1727, 0.25, 0.7582], ["O", "4c", 0.0329, 0.25, 0.8665], ["S", "4c", 0.3261, 0.25, 0.5415], ["S", "4c", 0.3936, 0.25, 0.0137]], "relaxed_in": "r²SCAN", "starting_structure": "a calculated one from the Materials Project"}, "ground_state": {"method": "r²SCAN", "program": "dft", "energy_above_hull_meV_per_atom": 8, "magnetic_order": "none"}, "notes_on_the_results": {"notes": ["Without the coupling, neither edge is a threefold level that lies clear of the other bands, so no split-off energy is given.", "The remaining notes are on the crystal's structure and ground state.", "The crystal lies 8 meV per atom above another structure of this formula, one from the Materials Project in space group P2_1/c."]}, "run_times": {"this_property": ["r²SCAN+SOC single point with band energies (20 atoms, 24 k-points, with a search for the band edges over many further k-points): 25 s on 16 vCPUs (AMD EPYC)."]}}